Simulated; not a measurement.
{"formula": "GdIr2", "space_group": "Fd-3m", "property": "Mössbauer parameters", "of": {"nucleus": "193Ir"}, "method": {"name": "r²SCAN", "program": "dft", "known_error": "These runs use the DFT code's usual PAW data, as the ground state did."}, "notes": ["The hyperfine field rests on the calculated magnetic order, leaves out its orbital and dipolar parts, which can be as large, and isn't given as a value. It has hardly been tested at this nucleus, and may be several times off.", "Spin–orbit coupling is left out, which can move the gradients at and beside Gd and Ir. In our tests it moved some heavy elements' by next to nothing, and Bi's in Bi₂Se₃ by over half.", "The gradients are those of the magnetic state, whose order, uneven filling of the orbitals or slight distortion can give a site a gradient or an asymmetry that the structure's symmetry forbids.", "The remaining notes are on the crystal's structure and ground state.", "r²SCAN can choose the wrong magnetic order in a metal."], "caution": "The crystal's structure or ground state is in some doubt; see the notes after the results.", "structure": {"origin_choice": 2, "cell": {"a": 7.565}, "sites": [["Gd", "8a", 0.125, 0.125, 0.125], ["Ir", "16d", 0.5, 0.5, 0.5]], "relaxed_in": "r²SCAN", "starting_structure": "a measured one from the Crystallography Open Database"}, "values": {"sites": {"Ir": {"isomer_shift_mm_per_s": 1.09, "quadrupole_splitting_mm_per_s": -3.5, "Vzz_1e21_V_per_m2": -22.7, "asymmetry": 0, "Vzz_axis": "along ⟨111⟩", "contact_hyperfine_field_T": null}}}, "ground_state": {"method": "r²SCAN", "program": "dft", "energy_above_hull_meV_per_atom": 0, "magnetic_order": "ferromagnetic"}, "notes_on_the_results": {"notes": ["The parameters are for atoms at rest. Velocities are for the γ ray of 73 keV. The splitting has the sign of eQVzz, for the ground level's tabulated quadrupole moment Q of +751 mb (Stone, IAEA, INDC(NDS)-0833, 2021).", "At Ir the calculation gives a contact hyperfine field of −37.8 T, counted as positive along the crystal's net spin moment.", "By Löwdin's projections in the DFT code, Ir's d orbitals hold 7.97 electrons, and dxy + dx²−y² − (dxz + dyz)/2 − dz² is +0.25, with z along the axis of Vzz. These counts move charge from anions to cations, so they compare only between sites with like neighbours, and to about 0.03 electron. A positive imbalance makes Vzz more positive, but uneven p orbitals, which aren't counted, often outweigh it.", "The isomer shift is against Ir metal, from the density at the nucleus by a straight line that is fitted to the measured shifts of 7 sites. So few sites make the known error itself unsure, and five of them are complex ions, which we calculated in salts of our own choice.", "The remaining notes are on the crystal's structure and ground state.", "Spin–orbit coupling takes the ground state's density of states at the Fermi level from 0.45 to 0.67 per eV per atom. So large a change may come from a sharp peak, and is then unreliable."]}, "run_times": {"this_property": ["r²SCAN single point with electric field gradients (6 atoms, 15×15×15 k-mesh, spin-polarised): 2.2 min on 4 vCPUs (Intel Xeon).", "r²SCAN single point with electric field gradients on a coarser k-mesh as a check (6 atoms, 12×12×12 k-mesh, spin-polarised): 78 s on 4 vCPUs (Intel Xeon).", "r²SCAN single point (6 atoms, 1,024 k-points, spin-polarised): 37 s on 4 vCPUs (AMD EPYC).", "Together these used 16 vCPU-minutes."]}}